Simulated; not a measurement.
{"formula": "SrSnSe2", "space_group": "Cm", "property": "large polarons", "method": {"name": "r²SCAN+rVV10, by Fröhlich's model and Feynman's solution of it, from the band masses, the Born charges and the vibrations at Γ, with the response to a field in r²SCAN", "program": "dft", "known_error": "In our tests on six simple semiconductors and halides, the electrons' coupling lay within 20% of the value that follows from measurements in five (listed by Devreese, arXiv:cond-mat/0004497) and was half of it in CuCl (whose measured phonon we took from memory), and holes, edges of d or f bands and compounds of Pb, Bi or Po weren't tested."}, "notes": ["The values leave out spin–orbit coupling."], "caution": "Some of these results are doubtful; see the notes after them.", "structure": {"cell": {"a": 6.189, "b": 6.137, "c": 6.192, "beta": 89.62}, "sites": [["Sr", "2a", 0, 0, 0], ["Sn", "2a", 0.4827, 0, 0.5201], ["Se", "2a", 0.0305, 0, 0.5023], ["Se", "2a", 0.4986, 0, 0.9703]], "relaxed_in": "r²SCAN+rVV10", "starting_structure": "a calculated one from the Alexandria database"}, "values": {"electron_frohlich_coupling": null, "electron_polaron_binding_meV": null, "electron_polaron_mass_m_e": null, "hole_frohlich_coupling": null, "hole_polaron_binding_meV": null, "hole_polaron_mass_m_e": null, "mean_longitudinal_polar_phonon_meV": null}, "ground_state": {"method": "r²SCAN+rVV10", "program": "dft", "energy_above_hull_meV_per_atom": 18, "magnetic_order": "none"}, "notes_on_the_results": {"notes": ["A vibration at Γ is imaginary, at 29i cm⁻¹, so the crystal would distort. That vibration's kinetic energy is 64% Se and 36% Sn. The model can't be solved with that vibration. ε∞, which doesn't depend on the vibrations, is 12.03.", "The remaining notes are on the crystal's structure and ground state.", "At its size, the gap in r²SCAN+rVV10 is typically 20 to 40% too narrow, by our tests, and can be under half the real one."]}, "run_times": {"this_property": ["r²SCAN+rVV10 finite-difference Γ-point phonons with their ground state, 2 runs (4 atoms): 42 s (300 k-points) and 2.8 min (1,280 k-points) on 16 vCPUs (AMD EPYC).", "r²SCAN DFPT permittivity and Born charges with their ground state (4 atoms, 300 k-points, 2,025-point k-mesh for the density and further k-points of its own for the field's response): 2.5 min on 16 vCPUs (AMD EPYC).", "r²SCAN+rVV10 single point with band energies (4 atoms, 192 k-points, bands at 189 k-points): 17 s on 4 vCPUs (AMD EPYC).", "Together these used 97 vCPU-minutes."]}}